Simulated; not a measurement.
{"formula": "ThNi4Cd", "space_group": "F-43m", "property": "optical response and colour of a metal", "method": {"name": "r²SCAN", "program": "dft", "known_error": "In our tests on 21 metals, its reflectance near 633 nm missed the measured one by 4 percentage points in the median, but by 19 to 28 in copper, TiN and AuAl₂, and in an earlier test by 38 in VN."}, "notes": ["The spectrum is that of independent particles, without local fields or spin–orbit coupling. The free electrons' damping isn't calculated, but taken as 0.1 eV. The transitions between bands are smeared by 0.1 eV, and their lifetimes, which would smooth peaks and dips, are left out.", "A reflectance is a flat surface's at normal incidence, and the colour is that of its mirror reflection in daylight. They and ε are means over polarisations. The film is free-standing and has that mean ε, and the sunlight is AM1.5G. The sphere is far smaller than the wavelength, and a value for a range is a mean over photon energy.", "The lowest plasmon is taken as the first energy at which ε₁ rises through zero with an ε₂ under 2, or under 5 if that zero is sharp. The strongest peak of energy loss can lie far higher. Over 8 eV ε₁ often grazes zero, so the plasmon can be many eV wide, and another zero could have counted. Its energy hasn't been tested against measurement."], "values": {"unscreened_plasma_energy_of_free_electrons_eV": 1.98, "lowest_plasmon_eV": 10.68, "interband_onset_eV": null, "reflectance_percent": {"450 nm": 46, "550 nm": 50, "633 nm": 55, "650 nm": 56}, "permittivity_at_633_nm": {"ε1": -1.9, "ε2": 20}, "interband_ε2": {"0.5 eV": 63, "0.75 eV": 80, "1 eV": 41, "1.25 eV": 39, "1.5 eV": 32, "2 eV": 19, "3 eV": 13, "5 eV": 12}, "plasmonic_quality_−ε1/ε2_at_633_nm": 0.1, "colour_CIELAB": {"L*": 77, "a*": 1, "b*": 5, "C*": 5}, "sunlight_absorbed_by_an_opaque_piece_percent": 42, "daylight_through_a_10_nm_film_percent": 25, "absorption_of_a_small_sphere_in_water_um2_per_um3": {"400 to 700 nm": 15, "700 to 1350 nm": 4.4}, "mean_interband_ε2_from_800_to_2500_nm": 52}, "structure": {"cell": {"a": 7.092}, "sites": [["Th", "4a", 0, 0, 0], ["Ni", "16e", 0.6234, 0.6234, 0.6234], ["Cd", "4c", 0.25, 0.25, 0.25]], "relaxed_in": "r²SCAN", "starting_structure": "a calculated one from the Open Quantum Materials Database"}, "ground_state": {"method": "r²SCAN", "program": "dft", "energy_above_hull_meV_per_atom": 6, "magnetic_order": "none"}, "notes_on_the_results": {"notes": ["The mean ε₁ first rises through zero at 0.17 eV, but with an ε₂ of 134 that is too damped to count as a plasmon. The lowest zero that is sharp, or has little loss, is the plasmon at 10.68 eV.", "Up to 8 eV, the mean ε₂ of the transitions between bands has a local peak of 89 at 0.7 eV. It is already over 1 at 0.3 eV, the lowest energy that is looked at, so no onset is given. A clear window, in which it stays under 1 just above the plasmon, is looked for only where the plasmon lies under 5 eV.", "The absorption of a small sphere of it in water has no strong, clear peak between 0.5 and 5 eV, but rises to 44 μm² per μm³ by 5 eV. The sphere's plasmon needs ε₁ near −3.5 and a small ε₂."]}, "run_times": {"this_property": ["r²SCAN single point with independent-particle optics (6 atoms, 9×9×9 k-mesh, 113 bands, k·p interpolation between the k-points): 58 s on 4 vCPUs (Intel Xeon)."]}}